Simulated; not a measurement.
{"formula": "Pb2MnO4", "space_group": "P-42_1c", "property": "relaxed structure and ground state", "method": {"name": "revPBE+D3", "program": "dft", "in_general": "The crystal is relaxed with density functional theory in a plane-wave PAW code, using revPBE+D3, with spin. That is revPBE, a GGA functional, with the D3(BJ) correction for dispersion forces. DFT starts from a learned potential's guess (PET-MAD or PET-OMat) where that lies near the starting structure, and from the starting structure too where the guess goes far. A few collinear magnetic orders are tried wherever a moment survives, and the relaxation keeps the starting symmetry unless such an order lowers it. All this is at 0 K, for perfectly ordered crystals, without zero-point energy, spin–orbit coupling or a Hubbard U.", "caveats": ["Spin–orbit coupling, which is left out, may narrow this gap. In our tests on 186 insulators with lead, pooled over methods from PBE and r²SCAN to hybrids and G₀W₀, it took 0.3 eV off the gap in the median, and up to 1.4."]}, "values": {"volume_Å3_per_atom": 15.21, "density_g_per_cm3": 8.32, "formation_energy_eV_per_atom": -1.353, "band_gap_eV": 1.43, "least_direct_gap_eV": 1.46, "magnetic_order": "antiferromagnetic", "net_spin_moment_μB_per_formula_unit": 0.0, "largest_atomic_spin_moment_μB": 2.35}, "structure": {"cell": {"a": 12.839, "c": 5.167}, "sites": [["Pb", "8e", 0.0107, 0.3315, 0.2088], ["Pb", "8e", 0.0802, 0.1207, 0.7589], ["Mn", "8e", 0.1918, 0.7693, 0.76], ["O", "8e", 0.0561, 0.7696, 0.8964], ["O", "8e", 0.0879, 0.1823, 0.3416], ["O", "8e", 0.1398, 0.7189, 0.4341], ["O", "8e", 0.1773, 0.2569, 0.9281]], "relaxed_in": "revPBE+D3", "starting_structure": "a measured one from the Crystallography Open Database", "before_relaxation": {"space_group": "P-42_1c", "cell": {"a": 12.773, "c": 5.142}, "sites": [["Pb", "8e", 0.007, 0.3308, 0.2039], ["Pb", "8e", 0.0776, 0.1221, 0.7563], ["Mn", "8e", 0.1959, 0.7719, 0.7633], ["O", "8e", 0.055, 0.772, 0.928], ["O", "8e", 0.082, 0.186, 0.38], ["O", "8e", 0.138, 0.713, 0.445], ["O", "8e", 0.165, 0.251, 0.945]]}}, "measured": ["Measured at an unlisted temperature: a = 12.773 Å and c = 5.142 Å (Teichert and Müller-Buschbaum, Zeitschrift für anorganische und allgemeine Chemie, 1991; COD 2002499). The relaxed volume is 1.5% larger. In the measured cell, the relaxed fractional coordinates put every atom within 0.22 Å of its measured place. One Pb atom's 3 nearest O in the measured crystal lie at a mean of 2.22 Å, and in the relaxed one the same atoms lie at a mean of 2.32 Å. One Mn atom's 6 nearest O in the measured crystal lie at a mean of 1.97 Å, and in the relaxed one the same atoms lie at a mean of 1.92 Å. Either the calculation or the measurement may be at fault, since published coordinates are often much less sure than the cell."], "notes_on_the_results": {"notes": ["Relaxed Pb₂MnO₄: space group P-42_1c, 56 atoms in the primitive cell, 15.21 Å³ per atom, 8.32 g/cm³", "Neighbours: Pb1 has 4 O (3 at 2.24 to 2.35 and 1 at 2.76 Å) [PbO₄, all to one side, with angles of 62 to 144°; 1 more O at 3.19 Å]. Pb2 has 5 O (3 at 2.30 to 2.35 and 2 at 2.75 to 2.78 Å) [2 more O at 3.03 to 3.11 Å]. Mn has 6 O at 1.88 to 1.95 Å [MnO₆ octahedron, angles 81 to 100°]. O1 has 1 Mn at 1.88 Å and 3 Pb (1 at 2.24, 1 at 2.35 and 1 at 2.75 Å). O2 has 1 Mn at 1.91 Å and 2 Pb at 2.26 and 2.30 Å. O3 and O4 have 2 Mn at 1.92 to 1.95 Å (98 to 100° apart) and 2 Pb (1 at 2.32 to 2.35 and 1 at 2.76 to 2.78 Å). The shortest Mn–Mn distance is 2.94 Å, Pb–Mn 3.28 Å and Pb–Pb 3.62 Å.", "DFT ends in this structure both from the starting structure and from a learned potential's guess.", "Formation energy: −1.353 eV per atom, from fcc Pb (space group Fm-3m), antiferromagnetic γ-Mn (space group I4/mmm, not its usual form) and O₂ molecules.", "Magnetism: antiferromagnetic, with no net moment. Spins are opposed in all of the Mn–Mn pairs at 2.94 Å. The spins form alternating (001) layers, 2.6 Å apart. The moments within atomic spheres, whose radii are about 0.4 of each atom's shortest bond and so grow with it, are Mn ±2.35 μB.", "This is the lowest state found from 29 collinear starts. On the structure relaxed from parallel spins, rougher runs with fewer k-points give the states these energies in meV per Mn, by the share of Mn–Mn pairs that are opposed: this order (all at 2.94 Å, all at 5.98 Å and none at 6.44 Å), −10.2; all at 2.94 Å, half at 5.98 Å and half at 6.44 Å, −10.0; 3/4 at 2.94 Å, half at 5.98 Å and 3/4 at 6.44 Å, −8.5; 3/4 at 2.94 Å, 3/4 at 5.98 Å and 1/4 at 6.44 Å, −8.4; parallel, 0. With each relaxed and with the full k-points, this state lies 11.8 meV per Mn below parallel spins. The list leaves out further states, from −8.1 up.", "Band gap (revPBE+D3): 1.43 eV, indirect, from Γ to a point near k = (0, 0, 0.37). The least direct gap is 1.46 eV, at a point near k = (0, 0, 0.37). Spin–orbit coupling, which is left out, may narrow this gap. In our tests on 186 insulators with lead, pooled over methods from PBE and r²SCAN to hybrids and G₀W₀, it took 0.3 eV off the gap in the median, and up to 1.4. Here k is in the reciprocal axes of the conventional cell."]}, "run_times": {"this_calculation": ["The learned potential PET-OMat, first guess at the structure, which DFT may not use (56 atoms): 12 s on 4 vCPUs (AMD EPYC).", "revPBE+D3 single point, 7 runs (56 atoms): from 47 s (8 k-points, light settings) to 6.0 min (12 k-points, spin-polarised) on 4 vCPUs (Intel Xeon), summing to 17 min.", "revPBE+D3 single point, 26 runs (spin-polarised): from 13 s to 76 s (both of those: 56 atoms, 8 k-points, light settings) on 16 vCPUs, summing to 13 min.", "revPBE+D3 relaxation, 4 runs (56 atoms, 12 k-points, spin-polarised): from 47 s to 78 s (both of those: 6 steps) on 16 vCPUs, summing to 3.8 min.", "revPBE+D3 single point with band energies, 3 runs (56 atoms, 63 k-points, spin-polarised): from 76 s (bands at 12 k-points) to 2.7 min (bands at 51 k-points) on 16 vCPUs (AMD EPYC), summing to 5.4 min.", "s-dftd3, D3 dispersion energies at several volumes (56 atoms): 1 s on 4 vCPUs (Intel Xeon).", "Together these used 7.0 vCPU-hours."]}}